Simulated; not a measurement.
{"formula": "Be2(BO3)F", "space_group": "R-3c", "property": "Seebeck coefficient against doping and temperature", "of": {"carriers": "holes"}, "method": {"name": "Boltzmann equation at a constant relaxation time, on r²SCAN's bands with spin–orbit coupling", "program": "The DFT code and BoltzTraP2 26.3.1", "known_error": "In our only tests with gaps over 1 eV in r²SCAN, on three oxides and TiCoSb, whose gaps reach 2.2 eV, it fell short of all 14 measured coefficients, typically by a third. Our checks add no k-points between the lines that a note describes, so a value can occasionally be off by several times what they show, above all where many bands cross near an edge, as in a supercell."}, "notes": ["Each mass is that of one parabolic band with as many holes and the same conductivity or Seebeck coefficient.", "The values without an axis are for grains of all orientations side by side.", "While one sign of carrier conducts, the coefficient depends on how the relaxation time changes with energy, and not on its length. The second set of values has scattering in proportion to the density of states, which in doped crystals missed measurements by more, nearly always falling short, and sometimes had the wrong sign.", "Doping only moves the Fermi level in the static crystal's bands, which is crude at 10²¹ per cm³. Phonon drag and polarons are left out, and whether the crystal can be so doped or so heated isn't calculated.", "The remaining notes are on the crystal's structure and ground state.", "The gap in r²SCAN is typically 20 to 30% too narrow, by our tests."], "caution": "Some of these results are doubtful; see the notes after them.", "structure": {"cell": {"a": 4.438, "c": 24.951}, "sites": [["Be", "12c", 0, 0, 0.0629], ["B", "6a", 0, 0, 0.25], ["O", "18e", 0.3087, 0, 0.25], ["F", "6b", 0, 0, 0]], "relaxed_in": "r²SCAN", "starting_structure": "a measured one from the Crystallography Open Database"}, "values": {"net_doping_per_cm3": [1e+18, 1e+19, 1e+20, 1e+21], "seebeck_coefficient_microvolt_per_K": {"300 K": [661, 463, 269, 107], "600 K": [767, 568, 372, 190], "900 K": [830, 632, 435, 244]}, "seebeck_coefficient_with_scattering_by_density_of_states_microvolt_per_K": {"300 K": [597, 400, 209, 53], "600 K": [690, 492, 296, 113], "900 K": [751, 552, 355, 166]}, "seebeck_coefficient_by_axis_microvolt_per_K": {"a": {"300 K": [663, 465, 272, 111], "600 K": [771, 572, 376, 194], "900 K": [832, 634, 436, 245]}, "c": {"300 K": [647, 449, 254, 80], "600 K": [739, 541, 344, 163], "900 K": [817, 619, 422, 238]}}, "conductivity_over_relaxation_time_1e18_per_ohm_m_s": {"300 K": [0.012, 0.12, 1.2, 11], "600 K": [0.01, 0.1, 0.99, 9.0], "900 K": [0.008, 0.079, 0.79, 7.4]}, "conductivity_over_relaxation_time_by_axis_1e18_per_ohm_m_s": {"a": {"300 K": [0.016, 0.16, 1.6, 14], "600 K": [0.013, 0.13, 1.3, 12], "900 K": [0.011, 0.11, 1.1, 9.9]}, "c": {"300 K": [0.0055, 0.055, 0.54, 4.2], "600 K": [0.0037, 0.037, 0.36, 3.0], "900 K": [0.0027, 0.027, 0.26, 2.4]}}, "fermi_level_below_the_valence_band_top_eV": {"300 K": [-0.13, -0.07, -0.01, 0.09], "600 K": [-0.33, -0.21, -0.09, 0.05], "900 K": [-0.56, -0.38, -0.2, -0.01]}, "conductivity_mass_in_electron_masses": {"300 K": [2.3, 2.3, 2.3, 2.6], "600 K": [2.8, 2.8, 2.9, 3.1], "900 K": [3.5, 3.5, 3.6, 3.8]}, "seebeck_mass_in_electron_masses": {"300 K": [3.7, 3.7, 3.7, 3.9], "600 K": [4.2, 4.2, 4.2, 4.4], "900 K": [4.5, 4.5, 4.5, 4.7]}, "highest_power_factor_over_relaxation_time_1e10_W_per_m_K2_s": {"300 K": 13, "600 K": 33, "900 K": 44}, "doping_at_that_power_factor_per_cm3": {"300 K": 6e+20, "600 K": 1e+21, "900 K": 1e+21}, "seebeck_coefficient_at_that_power_factor_microvolt_per_K": {"300 K": 134, "600 K": 190, "900 K": 244}, "gap_of_these_bands_eV": 6.87}, "ground_state": {"method": "r²SCAN", "program": "dft", "energy_above_hull_meV_per_atom": 0, "magnetic_order": "none"}, "notes_on_the_results": {"notes": ["The bands have a gap of 6.87 eV, against a gap of 6.87 eV without spin–orbit coupling.", "Within 0.3 eV of their top, the valence bands have maxima at Γ (one valley, shared by 2 bands) and at the zone-boundary point k = (0, 0, 1.5) (one valley, shared by 2 bands, 0.11 eV lower). Here k is in the reciprocal axes of the conventional cell. Valleys with a barrier of under 15 meV between them count as one. Where two bands cross, the interpolation can make the crossing look like a valley.", "The sums count the calculated bands' states within 1.2 eV of the band edges, with BoltzTraP2's limit on the Fermi function's argument (fd._FD_XMAX) set to 60. For the second set, our script finds the mean squared velocity at each energy in bins of 0.005 meV, on up to eight randomly shifted k-meshes.", "BoltzTraP2 interpolated the bands from 426 k-points that symmetry leaves distinct, and misses further points near the edges by about 1 meV. The crystal's lattice planes lie up to 8.3 Å apart, so each k-point near a band edge was put on a line of 16 across the zone, at right angles to those planes. As a check, the sums were repeated with lines of half as many, and with a Fourier series that is smoother from one line to the next, each time with other random shifts. That changes the given tables of Seebeck coefficients and conductivities by 5% or less, with a coefficient's size taken as at least 86 μV/K and at most 500.", "The highest power factor is sought among the dopings of 10¹⁷ to 10²¹ per cm³ that give the coefficient the carriers' own sign, and leave the Fermi level within 0.5 eV of the gap. At 600 and 900 K it is still rising at one of those limits."]}, "run_times": {"this_property": ["r²SCAN+SOC single point with band energies, 2 runs (14 atoms, 64 k-points): 7 s (bands at 51 k-points) and 10 s (bands at 42 k-points) on 16 vCPUs (AMD EPYC).", "r²SCAN+SOC single point with band energies (14 atoms, 64 k-points, bands at 3 k-points): 7 s on 4 vCPUs (AMD EPYC).", "r²SCAN+SOC single point with band energies, 2 runs (14 atoms, 64 k-points, bands at 180 k-points): 48 to 66 s each on 4 vCPUs (Intel Xeon).", "BoltzTraP2, band interpolation and Boltzmann transport, 3 runs (14 atoms, 10 bands): from 15 s (218 irreducible k-points) to 16 s (426 irreducible k-points) on 4 vCPUs (AMD EPYC), summing to 46 s.", "BoltzTraP2, band interpolation and search for valleys (14 atoms, 10 bands, 72 irreducible k-points): 3 s on 4 vCPUs (AMD EPYC).", "Together these used 16 vCPU-minutes."]}}